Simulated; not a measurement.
{"material": "amorphous SiO₂/largely crystalline HfO₂ with an oxide layer of 75% P and 25% Y", "family": "dipole layers between amorphous silica and largely crystalline hafnia", "design": {"dopant": "P", "codopant": "Y", "share": 25}, "added_cations_1e14_per_cm2": {"P": 5.44, "Y": 1.81}, "method": "Learned potentials made this structure. NEP89 quenched the two films, and PET-MAD relaxed them, and then, with every mass set to 25 u, melted the middle of the stack at 5000 K, held it at 3200 K for 4.5 ps, cooled it to 1400 K in 9 ps and then to 100 K, and relaxed it. r²SCAN at 500 eV (PAW, Γ point, dipole correction) then relaxed it for up to 12 steps, towards 0.12 eV/Å. Atoms tagged 0 stayed where the potentials put them, and those tagged 2 moved as one body. The undoped stacks' and crystalline oxides' values were calculated beforehand in the DFT code, with the same PAW files. A threshold shift is the vacuum step of a blank, which is the same stack with a layer of HfO₂, less this stack's. Each film's order is measured by the strongest Bragg peak of its outermost 12 cations, which is 1 in a perfect crystal. With only that many atoms, even a glass has a sizeable peak by chance. They are mostly atoms that are held during the melt, so either film can be less ordered nearer the layer. A cell counts only if a chain of bonds to oxygen joins the silica to the hafnia. By our own rule, a bond is within 1.25 times the sum of two covalent radii, or 3.1 Å for Ag, Cd, Hg, Tl, Pb, Bi and Po. This test wasn't applied to the blank's cells, or to those of the check against measurements. In trials with P alone, no chain of bonds joined the silica to the hafnia in 3 of 16 cells. The shift of such a cell is that of two separate faces with the oxide between them, and not of a bonded gate stack.", "check_against_measurements": "This method missed its check: for six elements, differences between mean shifts were 0.32 V off, where 0.25 was allowed and predicting no change gives 0.44. That supports a large change's direction, and not its size. The other quantities are unchecked. No measured shift was compared for P. Measured with Y alone, in other stacks: −0.14 V for 0.1 nm of its oxide, and −0.22 V for 0.7 nm (Zheng et al., IEEE Transactions on Electron Devices, 2022).", "limits": "There is no silicon channel, gate metal or fixed charge, and the layer was put at the interface by hand. The potentials have no explicit long-range electrostatics. PET-MAD's energies favour large dipoles more than r²SCAN's do, so it probably exaggerates differences between layers. The slab's free faces can set its gap. The melt's height is fixed by an assumed volume for each oxide, which the added thickness mostly repeats.", "zero_of_the_shifts": "The blank only adds HfO₂ to HfO₂, which should shift nothing, yet its vacuum step lies 0.26 ± 0.05 V from that of the stack with no layer, for an unknown cause. So the zero of these shifts is unsure by about that much, and those from the blank were mostly more negative than the measured ones.", "threshold_shift_of_all_cells_V": {"mean": -0.42, "standard_error": 0.111, "cells": 114, "mean_from_the_stack_with_no_layer": -0.139}, "r2SCAN": {"vacuum_step_hafnia_less_silica_eV": -3.728, "slab_gap_eV": 1.848, "highest_filled_state_shares": {"O": 0.94, "Si": 0.05, "Hf": 0.0, "P": 0.0, "Y": 0.01}, "lowest_empty_state_shares": {"O": 0.39, "Si": 0.0, "Hf": 0.61, "P": 0.0, "Y": 0.0}, "threshold_shift_V": 2.3, "largest_force_left_eV_per_angstrom": 0.069, "dopants": {"P": {"effective_coordination_number": 3.87, "oxygen_bond_angstrom": 1.533, "share_of_its_oxygens_on_Si": 0.09, "share_of_its_oxygens_on_Hf": 0.55}, "Y": {"effective_coordination_number": 5.75, "oxygen_bond_angstrom": 2.268, "share_of_its_oxygens_on_Si": 0.45, "share_of_its_oxygens_on_Hf": 0.0}}, "strongest_Bragg_peak_of_the_outermost": {"Hf": 1.0, "Si": 0.45}, "fewest_bonds_to_cut_to_part_the_films": 6, "Si_O_Si_bridges": 45, "oxygens_on_one_Si": 6, "O_O_bonds": 0}, "structure_from_the_learned_potentials": {"cell_angstrom": [10.5, 10.5, 30.0], "elements": "O Si Si Si O O O Si O O O Si Si O Si O Si Si Si O Si O O Si O O O Si Si O O O O O Si O O Si O O Si O O O O Si O O Si O O O O Si O Si O O O Si Si O O Si O O O O O O O O O O O O O O O Hf O O O Hf O O O Hf O O Hf O Hf O O O O Hf O O O Hf O O Hf O O Hf Hf Hf O O O Hf O Hf O O O O O Hf Hf Hf Hf O O O Hf Hf O O Hf O O O Hf Hf Hf O Hf O O O O P P O O P P O O O O O O O Y O O P O O P O O O Y O", "tags": "00111100000110111001000110100110001110100111110011010100111110001101111012212111111212121221211121122221122121122121221212122111122212221121222111111111111111111111111111", "positions_angstrom": [[3.377, 3.662, 5.839], [4.443, 4.417, 6.823], [7.205, 6.627, 8.976], [2.741, 0.286, 12.164], [6.862, 7.296, 12.214], [0.83, 8.54, 14.08], [4.053, 10.207, 8.288], [3.452, 9.07, 7.285], [10.32, 10.194, 5.653], [0.429, 7.787, 6.936], [9.6, 4.135, 7.151], [5.635, 8.434, 11.835], [4.792, 10.444, 9.751], [0.727, 4.237, 5.195], [4.643, 4.381, 13.523], [3.646, 0.365, 10.801], [0.883, 8.342, 12.394], [1.226, 7.245, 8.284], [0.24, 4.218, 8.269], [3.429, 5.36, 13.093], [5.361, 7.169, 6.767], [0.87, 9.965, 8.108], [9.397, 2.346, 5.162], [9.606, 8.506, 10.113], [0.634, 1.491, 9.854], [4.699, 8.564, 6.381], [7.721, 2.918, 10.455], [9.644, 3.925, 5.564], [10.428, 0.563, 8.783], [1.66, 9.601, 11.832], [9.391, 10.05, 9.594], [4.219, 6.012, 6.7], [7.773, 5.666, 7.795], [6.551, 6.678, 5.775], [1.14, 2.451, 11.065], [4.99, 3.338, 10.659], [9.887, 4.107, 9.602], [0.819, 9.331, 6.608], [4.312, 2.864, 13.526], [2.749, 7.837, 8.123], [1.814, 3.294, 6.042], [8.343, 7.626, 9.578], [1.843, 1.634, 12.231], [3.528, 0.053, 13.495], [5.998, 4.886, 12.72], [3.206, 6.389, 11.873], [6.019, 4.172, 6.43], [0.948, 5.666, 8.381], [6.236, 2.244, 10.788], [5.873, 1.145, 9.605], [9.992, 1.498, 7.529], [9.864, 8.383, 11.753], [1.41, 1.772, 5.632], [3.725, 4.054, 9.948], [2.364, 9.515, 6.157], [7.235, 5.285, 6.285], [4.24, 7.629, 11.998], [2.263, 3.411, 10.35], [0.49, 7.856, 9.584], [9.034, 3.745, 10.936], [6.995, 5.699, 11.764], [4.112, 3.984, 8.348], [5.928, 7.349, 8.295], [10.37, 1.303, 5.948], [6.591, 5.754, 10.189], [10.274, 3.061, 11.752], [1.483, 3.366, 7.64], [6.366, 1.597, 12.215], [5.584, 9.127, 10.365], [8.492, 5.048, 11.773], [3.514, 5.605, 10.47], [8.346, 4.826, 5.169], [7.162, 9.57, 19.844], [3.427, 5.297, 23.021], [10.426, 0.046, 23.017], [6.806, 1.458, 19.119], [6.926, 7.824, 22.83], [1.802, 5.054, 17.582], [8.79, 5.616, 17.169], [3.399, 7.65, 20.65], [5.163, 6.525, 21.15], [3.39, 0.95, 19.169], [4.871, 9.05, 20.704], [10.427, 3.823, 24.406], [9.775, 9.529, 20.279], [8.675, 2.529, 24.778], [1.909, 8.509, 19.428], [1.676, 1.16, 23.3], [5.095, 9.059, 15.44], [5.175, 7.782, 24.786], [3.427, 3.822, 24.403], [5.895, 2.55, 15.891], [5.178, 1.159, 23.3], [7.195, 4.31, 19.713], [1.705, 6.707, 21.279], [1.945, 2.613, 17.237], [3.425, 2.57, 22.817], [8.694, 0.299, 19.257], [4.978, 3.811, 20.728], [1.68, 4.969, 24.837], [3.426, 0.044, 23.014], [8.676, 6.415, 23.317], [1.676, 2.529, 24.771], [0.966, 10.058, 16.252], [8.704, 5.629, 19.166], [8.677, 10.226, 24.834], [10.427, 5.299, 23.025], [6.744, 7.858, 20.721], [10.425, 9.079, 24.413], [1.837, 0.705, 17.724], [8.676, 6.87, 21.025], [5.176, 2.528, 24.772], [10.419, 2.574, 22.819], [1.796, 7.086, 17.911], [5.177, 4.968, 24.836], [0.08, 7.834, 20.657], [10.417, 7.826, 22.831], [8.674, 7.783, 24.792], [9.486, 1.459, 15.72], [6.925, 2.572, 22.818], [9.74, 4.198, 20.067], [8.676, 1.162, 23.303], [6.772, 2.696, 20.704], [5.178, 6.411, 23.314], [6.928, 3.821, 24.405], [3.451, 0.048, 16.674], [5.145, 1.31, 21.139], [6.828, 6.696, 19.129], [5.326, 0.024, 19.404], [3.426, 9.077, 24.409], [6.928, 5.297, 23.022], [1.678, 10.224, 24.831], [0.036, 2.525, 20.597], [5.175, 10.224, 24.832], [1.674, 7.783, 24.784], [8.678, 4.97, 24.838], [5.297, 5.223, 19.229], [3.43, 2.446, 20.604], [6.926, 9.077, 24.412], [1.72, 1.548, 21.267], [1.676, 6.412, 23.314], [6.927, 0.044, 23.017], [3.424, 7.822, 22.829], [0.092, 1.248, 18.944], [6.835, 6.933, 16.206], [7.976, 5.971, 15.899], [0.349, 8.873, 15.499], [3.6, 6.46, 19.036], [7.343, 0.081, 15.14], [4.208, 9.189, 16.628], [2.309, 3.771, 18.185], [7.395, 4.531, 15.478], [5.851, 4.617, 17.408], [4.954, 4.812, 15.126], [3.789, 3.705, 18.547], [0.488, 7.659, 16.398], [8.672, 1.624, 21.009], [8.488, 10.3, 17.36], [5.375, 1.029, 13.993], [9.346, 9.328, 15.269], [3.16, 8.061, 16.767], [5.969, 4.029, 16.001], [10.464, 6.771, 18.98], [8.718, 6.558, 14.727], [8.651, 0.274, 15.885], [5.05, 9.214, 17.939], [1.737, 3.467, 19.62], [6.027, 9.446, 12.994], [7.136, 8.362, 14.511], [1.693, 6.979, 12.076]]}, "structure_after_r2SCAN": {"cell_angstrom": [10.5, 10.5, 30.0], "elements": "O Si Si Si O O O Si O O O Si Si O Si O Si Si Si O Si O O Si O O O Si Si O O O O O Si O O Si O O Si O O O O Si O O Si O O O O Si O Si O O O Si Si O O Si O O O O O O O O O O O O O O O Hf O O O Hf O O O Hf O O Hf O Hf O O O O Hf O O O Hf O O Hf O O Hf Hf Hf O O O Hf O Hf O O O O O Hf Hf Hf Hf O O O Hf Hf O O Hf O O O Hf Hf Hf O Hf O O O O P P O O P P O O O O O O O Y O O P O O P O O O Y O", "tags": "00111100000110111001000110100110001110100111110011010100111110001101111012212111111212121221211121122221122121122121221212122111122212221121222111111111111111111111111111", "positions_angstrom": [[3.377, 3.662, 5.839], [4.443, 4.417, 6.823], [7.201, 6.618, 8.963], [2.78, 0.22, 12.129], [6.874, 7.212, 12.172], [0.998, 8.409, 13.977], [4.053, 10.207, 8.288], [3.452, 9.07, 7.285], [10.32, 10.194, 5.653], [0.429, 7.787, 6.936], [9.6, 4.135, 7.151], [5.647, 8.367, 11.786], [4.819, 10.411, 9.725], [0.727, 4.237, 5.195], [4.67, 4.279, 13.476], [3.717, 0.39, 10.802], [0.952, 8.256, 12.273], [1.226, 7.245, 8.284], [0.24, 4.218, 8.269], [3.46, 5.294, 13.116], [5.361, 7.169, 6.767], [0.87, 9.965, 8.108], [9.397, 2.346, 5.162], [9.595, 8.502, 10.103], [0.657, 1.475, 9.852], [4.699, 8.564, 6.381], [7.782, 2.867, 10.41], [9.644, 3.925, 5.564], [10.428, 0.563, 8.783], [1.757, 9.501, 11.731], [9.387, 10.051, 9.607], [4.219, 6.012, 6.7], [7.773, 5.666, 7.795], [6.551, 6.678, 5.775], [1.174, 2.4, 11.077], [5.054, 3.263, 10.619], [9.928, 4.087, 9.619], [0.819, 9.331, 6.608], [4.344, 2.761, 13.459], [2.749, 7.837, 8.123], [1.814, 3.294, 6.042], [8.32, 7.621, 9.604], [1.832, 1.528, 12.237], [3.572, -0.046, 13.458], [6.011, 4.82, 12.688], [3.253, 6.307, 11.868], [6.019, 4.172, 6.43], [0.948, 5.666, 8.381], [6.307, 2.184, 10.731], [5.948, 1.064, 9.577], [9.992, 1.498, 7.529], [9.896, 8.356, 11.748], [1.41, 1.772, 5.632], [3.773, 3.986, 9.942], [2.364, 9.515, 6.157], [7.235, 5.285, 6.285], [4.267, 7.56, 12.032], [2.326, 3.348, 10.398], [0.479, 7.855, 9.582], [9.078, 3.692, 10.932], [7.006, 5.615, 11.712], [4.112, 3.984, 8.348], [5.928, 7.349, 8.295], [10.37, 1.303, 5.948], [6.595, 5.698, 10.153], [10.309, 3.018, 11.765], [1.483, 3.366, 7.64], [6.459, 1.555, 12.167], [5.548, 9.055, 10.328], [8.5, 4.983, 11.766], [3.6, 5.53, 10.489], [8.346, 4.826, 5.169], [7.365, 9.335, 19.709], [3.641, 5.062, 22.849], [10.64, -0.189, 22.846], [7.013, 1.224, 18.959], [7.14, 7.589, 22.659], [1.996, 4.82, 17.412], [8.936, 5.381, 16.969], [3.599, 7.402, 20.458], [5.372, 6.278, 20.99], [3.595, 0.696, 19.0], [5.077, 8.789, 20.516], [10.641, 3.588, 24.235], [9.97, 9.267, 20.128], [8.889, 2.294, 24.606], [2.088, 8.25, 19.269], [1.89, 0.924, 23.129], [5.234, 8.787, 15.261], [5.39, 7.546, 24.614], [3.641, 3.586, 24.232], [6.053, 2.366, 15.738], [5.392, 0.924, 23.129], [7.393, 4.108, 19.62], [1.919, 6.448, 21.116], [2.141, 2.375, 17.064], [3.639, 2.335, 22.646], [8.898, 0.059, 19.115], [5.176, 3.55, 20.554], [1.894, 4.734, 24.666], [3.64, -0.192, 22.843], [8.891, 6.18, 23.146], [1.89, 2.294, 24.6], [1.093, 9.796, 16.201], [8.894, 5.383, 18.954], [8.891, 9.991, 24.663], [10.641, 5.064, 22.853], [6.958, 7.603, 20.541], [10.64, 8.844, 24.242], [2.032, 0.471, 17.55], [8.881, 6.612, 20.859], [5.391, 2.293, 24.601], [10.633, 2.339, 22.648], [1.964, 6.84, 17.714], [5.391, 4.733, 24.664], [0.284, 7.575, 20.474], [10.632, 7.591, 22.66], [8.888, 7.548, 24.621], [9.647, 1.234, 15.621], [7.139, 2.337, 22.646], [9.933, 3.932, 19.839], [8.89, 0.927, 23.132], [6.978, 2.453, 20.532], [5.393, 6.176, 23.142], [7.142, 3.586, 24.234], [3.62, -0.175, 16.485], [5.35, 1.06, 20.974], [7.028, 6.476, 18.948], [5.54, -0.229, 19.236], [3.641, 8.842, 24.238], [7.143, 5.062, 22.851], [1.892, 9.989, 24.66], [0.246, 2.289, 20.408], [5.39, 9.989, 24.661], [1.888, 7.548, 24.613], [8.892, 4.735, 24.667], [5.496, 4.984, 19.071], [3.636, 2.192, 20.404], [7.141, 8.842, 24.24], [1.937, 1.314, 21.103], [1.891, 6.177, 23.143], [7.142, -0.191, 22.846], [3.638, 7.587, 22.658], [0.292, 1.002, 18.8], [7.002, 6.751, 16.042], [8.127, 5.788, 15.699], [0.479, 8.651, 15.38], [3.804, 6.218, 18.866], [7.472, -0.103, 15.059], [4.369, 8.962, 16.445], [2.51, 3.535, 17.998], [7.516, 4.361, 15.264], [6.106, 4.374, 17.295], [5.039, 4.642, 15.099], [3.989, 3.47, 18.372], [0.616, 7.412, 16.25], [8.882, 1.387, 20.856], [8.662, 10.059, 17.241], [5.452, 0.922, 13.882], [9.483, 9.118, 15.151], [3.307, 7.852, 16.622], [6.128, 3.843, 15.855], [10.651, 6.511, 18.808], [8.884, 6.376, 14.547], [8.796, 0.061, 15.766], [5.218, 9.006, 17.755], [1.94, 3.222, 19.439], [6.13, 9.386, 12.905], [7.273, 8.211, 14.33], [1.724, 6.869, 11.982]]}, "notes_on_the_results": {"note": "This is one small cell. Its step scatters from cell to cell by 0.6 to 1.2 V, depending on the layer, so only the mean of many is a prediction. A state's shares are as the DFT code divides it among the atoms, and another division would give other shares. In 26 of the 114 cells in the mean, cutting 3 bonds or fewer would part the two films. The other 88 have a mean shift of −0.44 ± 0.13 V."}, "run_times": ["melt and quench of 2 cells with the learned potential PET-MAD, 64 runs (170 atoms): 2,610 to 5,539 s each on 4 vCPUs (AMD EPYC, Intel Xeon).", "r²SCAN relaxation, 128 runs (170 atoms): 126 to 662 s each on 16 vCPUs (AMD EPYC, Intel Xeon).", "HSE06 single point, 3 runs (170 atoms): 481 to 887 s each on 16 vCPUs (AMD EPYC, Intel Xeon)."]}